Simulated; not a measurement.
{"formula": "Cs2PdBrCl5", "space_group": "I4mm", "property": "relaxed structure and formation energy", "method": {"name": "r²SCAN+rVV10", "program": "dft"}, "notes": ["A learned potential took the relaxation's first steps, and DFT finished it. No distortion of lower symmetry was looked for, except any that an order of spins or orbitals brings, so the crystal may be unstable against one.", "The hull is built from a list of measured and predicted phases of these elements, in the same method. Most of those were relaxed by a learned potential and then loosely by DFT, which in a few left the potential's cell as it was.", "In our tests the cohesive energies of 22 transition metals missed by 0.4 eV per atom on average, and a compound carries its elements' errors in proportion.", "A label such as Cl1 counts that element's sites, in the structure's order.", "The formation energy is relative to bcc Cs, fcc Pd (ferromagnetic in r²SCAN+rVV10, unlike the real metal; the moments lower that metal by about 10 meV per Pd atom), solid Br₂ and Cl₂ molecules.", "Our list of phases has no other structure of this formula, so none was compared.", "In our tests on compounds of Rh, Ir, Pd, Pt or Au with oxygen or a halogen, the gap in r²SCAN+rVV10 was typically 30 to 50% narrower than HSE06's, which may itself be too wide."], "values": {"formation_energy_eV_per_atom": -1.474, "energy_above_hull_meV_per_atom": 2, "cohesive_energy_eV_per_atom": 3.03, "band_gap_eV": 1.18, "gap_is_direct": false, "least_direct_gap_eV": 1.27, "density_g_per_cm3": 3.94, "volume_Å3_per_atom": 29.45, "magnetic_order": "none", "dimensions_of_bonding": 3, "is_polar": true, "nearest_neighbours_Å": {"Pd–Cl": 2.34, "Pd–Br": 2.47, "Cs–Cl": 3.59}, "neighbours": {"Cs": "10 Cl (4 at 3.59, 4 at 3.60 and 2 at 3.65 Å) and 2 Br at 3.65 Å [CsCl₁₀Br₂ cuboctahedron]", "Pd": "5 Cl (4 at 2.34 and 1 at 2.35 Å) and 1 Br at 2.47 Å [PdCl₅Br octahedron]", "Br": "1 Pd at 2.47 Å and 4 Cs at 3.65 Å", "Cl1": "1 Pd at 2.35 Å and 4 Cs at 3.65 Å", "Cl2": "1 Pd at 2.34 Å and 4 Cs (2 at 3.59 and 2 at 3.60 Å)"}, "lowest_mixture_of_other_formulas": [{"formula": "Cs2PdCl6", "space_group": "Fm-3m", "share_of_atoms": 0.833, "formation_energy_eV_per_atom": -1.532, "structure_is_from": "the Materials Project"}, {"formula": "Cs2PdBr6", "space_group": "Fm-3m", "share_of_atoms": 0.167, "formation_energy_eV_per_atom": -1.194, "structure_is_from": "the Materials Project"}], "energy_above_that_mixture_meV_per_atom": 2}, "structure": {"cell": {"a": 7.291, "c": 9.972}, "sites": [["Cs", "4b", 0, 0.5, 0], ["Pd", "2a", 0, 0, 0.2502], ["Br", "2a", 0, 0, 0.0023], ["Cl", "2a", 0, 0, 0.4862], ["Cl", "8c", 0.2266, 0.2266, 0.2499]], "relaxed_in": "r²SCAN+rVV10", "before_relaxation": {"source": "a calculated one from the Alexandria database", "space_group": "I4mm", "cell": {"a": 7.588, "c": 10.395}, "sites": [["Cs", "4b", 0, 0.5, 0], ["Pd", "2a", 0, 0, 0.2504], ["Br", "2a", 0, 0, 0.0099], ["Cl", "2a", 0, 0, 0.4787], ["Cl", "8c", 0.2197, 0.2197, 0.2499]]}}, "notes_on_the_results": {"notes": ["The relaxed crystal is itself among the listed phases, one from Alexandria.", "No moments survive from a start with parallel spins.", "The band gap is indirect, from Γ to the zone-boundary point k = (0, 0, 1). The least direct gap lies at the zone-boundary point k = (0.5, 0.5, 0). Here k is in the reciprocal axes of the conventional cell."], "on_the_method": {"known_error": "On compounds with a large volume per atom in our tests, it missed measured formation enthalpies by 0.06 eV per atom and volumes by 1.7% on average. Its competing phases and elements may have used any of our builds. Put on one zero, their energies agreed within 0.13 meV per atom in nine of ten, but about one magnetic run in fifty ended in another state."}}, "run_times": {"relaxation_and_ground_state": ["The learned potential PET-MAD, first guess at the structure, which DFT may not use (9 atoms): 12 s on 4 vCPUs (Intel Xeon).", "r²SCAN+rVV10 single point, 2 runs (9 atoms): 23 s (45 k-points, spin-polarised) and 23 s (144 k-points) on 4 vCPUs (Intel Xeon).", "r²SCAN+rVV10 relaxation (9 atoms, 45 k-points, 6 steps): 23 s on 4 vCPUs (Intel Xeon).", "r²SCAN+rVV10 single point with band energies, 2 runs (9 atoms, 75 k-points): 16 s (bands at 17 k-points) and 37 s (bands at 37 k-points) on 4 vCPUs (Intel Xeon).", "Together these used 8.9 vCPU-minutes."]}}